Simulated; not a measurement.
{"formula": "TaNb2Si6", "space_group": "C222", "property": "optical response and colour of a metal", "method": {"name": "r²SCAN", "program": "dft", "known_error": "In our tests on 21 metals, its reflectance near 633 nm missed the measured one by 4 percentage points in the median, but by 19 to 28 in copper, TiN and AuAl₂, and in an earlier test by 38 in VN."}, "notes": ["The spectrum is that of independent particles, without local fields or spin–orbit coupling. The free electrons' damping isn't calculated, but taken as 0.1 eV. The transitions between bands are smeared by 0.1 eV, and their lifetimes, which would smooth peaks and dips, are left out.", "A reflectance is a flat surface's at normal incidence, and the colour is that of its mirror reflection in daylight. They and ε are means over polarisations. The film is free-standing and has that mean ε, and the sunlight is AM1.5G. The sphere is far smaller than the wavelength, and a value for a range is a mean over photon energy.", "The lowest plasmon is taken as the first energy at which ε₁ rises through zero with an ε₂ under 2, or under 5 if that zero is sharp. The strongest peak of energy loss can lie far higher. Over 8 eV ε₁ often grazes zero, so the plasmon can be many eV wide, and another zero could have counted. Its energy hasn't been tested against measurement."], "values": {"unscreened_plasma_energy_of_free_electrons_eV": 3.5, "least_unscreened_plasma_energy_over_polarisations_eV": 3.09, "polarisation_of_plasmon_and_onset": "along c", "lowest_plasmon_eV": 20.8, "interband_onset_eV": null, "reflectance_percent": {"450 nm": 53, "550 nm": 52, "633 nm": 47, "650 nm": 47}, "permittivity_at_633_nm": {"ε1": 21, "ε2": 16}, "interband_ε2": {"0.5 eV": 39, "0.75 eV": 12, "1 eV": 10, "1.25 eV": 13, "1.5 eV": 17, "2 eV": 16, "3 eV": 22, "5 eV": 20}, "colour_CIELAB": {"L*": 77, "a*": -3, "b*": -2, "C*": 4}, "sunlight_absorbed_by_an_opaque_piece_percent": 50, "daylight_through_a_10_nm_film_percent": 17, "width_of_hyperbolic_range_eV": 0.0, "absorption_of_a_small_sphere_in_water_um2_per_um3": {"400 to 700 nm": 6.8, "700 to 1350 nm": 3.2}, "mean_interband_ε2_from_800_to_2500_nm": 15}, "structure": {"cell": {"a": 4.791, "b": 8.294, "c": 6.572}, "sites": [["Ta", "2a", 0, 0, 0], ["Nb", "4k", 0.25, 0.25, 0.6676], ["Si", "4g", 0, 0.3417, 0], ["Si", "8l", 0.2373, 0.4205, 0.3334]], "relaxed_in": "r²SCAN", "starting_structure": "a calculated one from the Alexandria database"}, "ground_state": {"method": "r²SCAN", "program": "dft", "energy_above_hull_meV_per_atom": 0, "magnetic_order": "none"}, "notes_on_the_results": {"notes": ["The free electrons' plasma energy is 3.50 eV (3.1 along a, 3.3 along b and 4.1 along c). The plasmon is given for light polarised along c, where the crystal conducts best. That polarisation's ε₁ first rises through zero at 0.83 eV, but with an ε₂ of 12 that is too damped to count as a plasmon. The lowest zero that is sharp, or has little loss, is the plasmon at 20.80 eV.", "Up to 8 eV, the mean ε₂ of the transitions between bands has a local peak of 28 at 2.5 eV. For light polarised along c, the ε₂ of the transitions between bands is already over 1 at 0.3 eV, the lowest energy that is looked at, so no onset is given. A clear window, in which it stays under 1 just above the plasmon, is looked for only where the plasmon lies under 5 eV.", "At 633 nm, depending on the polarisation, it reflects 49% along a, 48% along b and 45% along c, a contrast of 3 points by the unrounded values.", "Between 0.5 and 5 eV, a small sphere of it in water absorbs with its most prominent peak at 0.79 eV, where its cross-section for each volume is 5.9 μm² per μm³ and ε is −2.6 + 13i for the polarisation that absorbs most. By 5 eV that cross-section has risen further, to 24. The sphere's plasmon needs ε₁ near −3.5 and a small ε₂.", "From 4.97 eV to 5.52 eV, ε₁ is negative for one polarisation and positive for another, and that is the widest of several such stretches. But to count as hyperbolic it has to be larger in size than ε₂ in both, and no such range is 0.05 eV wide. Within that stretch it comes nearest at 5.12 eV, where ε is 2.7 + 19i along a, 2.8 + 19i along b and −2.2 + 22i along c."]}, "run_times": {"this_property": ["r²SCAN single point with independent-particle optics (9 atoms, 480 k-points, 56 empty bands): 11 min on 4 vCPUs (AMD EPYC)."]}}